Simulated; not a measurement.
{"formula": "CuFeS2", "space_group": "I-42d", "property": "the band gap in the modified Becke–Johnson potential, a semilocal stand-in for a hybrid", "method": {"name": "the mBJ potential, starting from the crystal as relaxed in r²SCAN", "program": "VASP 6.6.1", "run_in": "mBJ", "in_general": "Tran and Blaha's potential (2009) is made for gaps. It is self-consistent on the ground state's structure and magnetic order, without spin–orbit coupling. In our tests against measured gaps, it erred by 0.2 eV without bias for 29 common s–p semiconductors, where r²SCAN was 0.55 too low. mBJ averaged 0.7 too low for wide-gap insulators, 0.4 for empty d shells and 1.3 for copper(I). Open d shells can be far off. VASP gives the potential and its levels, and our own scripts find the band edges.", "caveats": ["The authors of mBJ fitted its two parameters to the measured band gaps of 23 solids, and this crystal may have been among them."]}, "structure": {"cell": {"a": 5.262, "c": 10.398}, "sites": [["Cu", "4a", 0, 0, 0], ["Fe", "4b", 0, 0, 0.5], ["S", "8d", 0.2548, 0.25, 0.125]], "relaxed_in": "r²SCAN", "starting_structure": "a measured one from the Crystallography Open Database"}, "values": {"band_gap_in_mBJ_in_eV": 0.69, "excess_of_the_least_direct_gap_over_the_band_gap_in_mBJ_in_eV": 0.13}, "notes_on_the_results": {"notes": ["Band gap in mBJ, by VASP, on the structure and in the magnetic order that r²SCAN gave: 0.69 eV, indirect, from the zone-boundary point k = (0.5, 0.5, 0) to the zone-boundary point k = (0, 0, 1). The least direct gap is 0.82 eV, at the zone-boundary point k = (0.5, 0.5, 0). Here k is in the reciprocal axes of the conventional cell.", "The potential's strength c, which follows from the cell's mean of |∇ρ|/ρ, is 1.27. Becke and Johnson's own potential has c = 1.", "Band gap in r²SCAN itself, by our DFT code in the ground state: 0.48 eV, indirect, from the zone-boundary point k = (0.5, 0.5, 0) to the zone-boundary point k = (0, 0, 1).", "Moments within atomic spheres in mBJ: Fe 3.43 μB (r²SCAN has 3.36)."]}, "run_times": {"this_calculation": ["VASP, mBJ ground state and band-edge search, including its r²SCAN start (8 atoms, 147 k-points, spin-polarised): 15 min on 16 vCPUs (AMD EPYC)."]}}